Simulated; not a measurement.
{"formula": "W2SeS3", "space_group": "Pm", "property": "a calculation that gave no result", "of": {"calculation": "a switching path"}, "method": {"name": "a switching path, for the crystal as relaxed in r²SCAN+rVV10", "program": "The DFT code for the ground state"}, "notes": ["The remaining notes are on the crystal's structure and ground state.", "The gap in r²SCAN+rVV10 is typically 20 to 30% too narrow, by our tests.", "With spin–orbit coupling a gap in r²SCAN+rVV10 is usually too narrow, so it needn't be nearer the real one than the gap without."], "caution": "The crystal's structure or ground state is in some doubt; see the notes after the results.", "structure": {"cell": {"a": 5.544, "b": 3.204, "c": 7.343, "beta": 120.31}, "sites": [["W", "1a", 0, 0, 0], ["W", "1b", 0.4943, 0.5, 0.9994], ["Se", "1a", 0.8442, 0, 0.2696], ["S", "1a", 0.5032, 0, 0.758], ["S", "1b", -0.0016, 0.5, 0.7539], ["S", "1b", 0.3274, 0.5, 0.2443]], "relaxed_in": "r²SCAN+rVV10", "starting_structure": "a calculated one from the Open Quantum Materials Database"}, "ground_state": {"method": "r²SCAN+rVV10", "program": "dft", "energy_above_hull_meV_per_atom": 3, "magnetic_order": "none"}, "notes_on_the_results": {"notes": ["The polarisation would be the change from a reference, a non-polar structure halfway to the reversed crystal, and each one that DFT was given couldn't be relaxed, or changed too far as it relaxed. The search found only far references, which take a large shear, or a shift of over 1.2 Å for some atom or 0.56 Å as a root mean square. A real crystal may well not switch by so long a route.", "The remaining notes are on the crystal's structure and ground state.", "The crystal's relaxation moved far from the starting structure."]}, "run_times": {"this_calculation": ["r²SCAN+rVV10 relaxation (6 atoms, 72 k-points, 22 steps): 33 s on 4 vCPUs (AMD EPYC).", "r²SCAN+rVV10 relaxation, 2 runs (6 atoms): 16 s (320 k-points, 9 steps) and 19 s (660 k-points, 6 steps) on 16 vCPUs (AMD EPYC).", "Together these used 12 vCPU-minutes."]}}